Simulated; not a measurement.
{"formula": "NaCuMnSe2S", "space_group": "Cmcm", "property": "band gap", "method": {"name": "HSE06, without phonons or spin–orbit coupling", "program": "dft", "known_error": "In our tests HSE06 left no gap in two magnets that are measured to have one of about 1 eV or more."}, "notes": ["The calculation keeps the crystal's symmetry, so it could miss a gap that needs orbitals or charges to order, or atoms to pair.", "The remaining notes are on the crystal's structure and ground state.", "Without a U, r²SCAN can turn an insulating sulfide or selenide with moments into a metal, as r²SCAN did GaV₄S₈ in our tests, though most such metals had no gap in HSE06 either.", "r²SCAN can give a metal moments that are too large, or that the real one lacks, and can choose the wrong order."], "structure": {"cell": {"a": 3.661, "b": 12.951, "c": 9.812}, "sites": [["Na", "4c", 0, 0.2633, 0.25], ["Cu", "4c", 0, 0.543, 0.25], ["Mn", "4a", 0, 0, 0], ["Se", "8f", 0, 0.3665, 0.5395], ["S", "4c", 0, 0.9404, 0.25]], "relaxed_in": "r²SCAN", "starting_structure": "a calculated one from the Open Quantum Materials Database"}, "values": {"band_gap_eV": 0.0}, "ground_state": {"method": "r²SCAN", "program": "dft", "energy_above_hull_meV_per_atom": 50, "band_gap_eV": 0.0, "magnetic_order": "ferromagnetic"}, "notes_on_the_results": {"notes": ["It isn't counted as a half-metal in HSE06: the minority spin has a gap of 2.09 eV, but the Fermi level lies at or beyond its lower edge."]}, "run_times": {"this_property": ["HSE06 single point with band energies (12 atoms, 96 k-points, bands at 7 k-points, spin-polarised): 3.2 min on 16 vCPUs (Intel Xeon).", "HSE06 single point with band energies (12 atoms, 96 k-points, bands at 7 k-points, spin-polarised): 1.8 min on 32 vCPUs (Intel Xeon).", "PBEsol+U single point, 2 runs (12 atoms, 12 k-points, spin-polarised): 14 s each on 4 vCPUs (Intel Xeon).", "PBEsol+U search for the lowest filling of the orbitals (12 atoms, 12 k-points, spin-polarised, light settings): 17 s on 4 vCPUs (Intel Xeon).", "Together these used 1.9 vCPU-hours."]}}